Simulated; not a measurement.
{"formula": "CaLa4As5", "space_group": "Immm", "property": "orbital make-up of the electronic states", "method": {"name": "r²SCAN+rVV10, with Löwdin's projections of the states", "program": "our DFT code", "known_error": "In our tests on 61 crystals, our DFT code and VASP agreed within 0.05 eV on a centre and 1 point on a share nine times in ten, but another choice of orbitals often changes a share by 10 to 60% of itself, and typically moves a centre by 0.1 eV, or by 0.3 for an early metal's d and 0.7 for a metal's p."}, "notes": ["Our DFT code projects the states on free atoms' orbitals, made orthogonal by Löwdin's method, and our own script averages over energy, so counts and shares are approximate.", "A shell's centre is the mean energy of the middle 80% of its filled states, over all its element's atoms, and its marks are the means around their 10% and 90% points. Its count includes its share of the bonds, so a formally empty shell has one too.", "Energies are from the Fermi level, and states are counted down to −12 eV, or −17 for La 5d, As 4s and As 4p. A shell may have gaps between its marks, so its centre is a mean and needn't be a level. Weight in a distant band can pull a mark far out, and the centre too.", "Densities of states are of both spins, and are converged to about 5%, except beside narrow peaks and in dips. Those at the Fermi level are averaged over about 0.1 eV, so beside a steep edge they take in its tail.", "The rest of the states lies in shells that aren't named, such as most elements' outer s, or in no orbital, as between the atoms. Most metals' empty p shells aren't projected on, so their neighbours' counts and shares take in part of that weight.", "The empty d shell of Ca is projected on for the shares, and not for the counts.", "The d shells of Ca and La are wide enough to take in part of the neighbours' states, so their weight in the filled states and at the Fermi level can be too high.", "The f shell of La is empty in the free atom, so its count is mixed in from other states, and its weight in the filled states and at the Fermi level depends much on the projection."], "structure": {"cell": {"a": 4.357, "b": 6.136, "c": 21.702}, "sites": [["Ca", "2a", 0, 0, 0], ["La", "4i", 0, 0, 0.1983], ["La", "4i", 0, 0, 0.4022], ["As", "2d", 0.5, 0, 0.5], ["As", "4j", 0.5, 0, 0.1009], ["As", "4j", 0.5, 0, 0.3006]], "relaxed_in": "r²SCAN+rVV10", "starting_structure": "a calculated one from the Alexandria database"}, "values": {"filled_shells": {"La 5d": {"electrons_per_atom": 1.9, "centre_eV": null, "lower_mark_eV": null, "upper_mark_eV": -0.5}, "La 4f": {"electrons_per_atom": 0.2, "centre_eV": -0.74, "lower_mark_eV": -4.0, "upper_mark_eV": -0.1}, "As 4s": {"electrons_per_atom": 1.6, "centre_eV": -9.14, "lower_mark_eV": -10.0, "upper_mark_eV": -8.8}, "As 4p": {"electrons_per_atom": 4.0, "centre_eV": -1.11, "lower_mark_eV": -2.4, "upper_mark_eV": -0.3}}, "states_at_the_fermi_level_per_eV_per_atom": 0.6, "mean_states_per_eV_per_atom_in_ranges_from_the_fermi_level": {"−1.5 to 0 eV": 1.4, "−0.3 to 0 eV": 0.93, "0 to 0.3 eV": 0.3, "0 to 1.5 eV": 0.12}, "shares_at_the_fermi_level_percent": {"As 4p": 74, "La 5d": 11, "La 4f": 8, "Ca 3d": 3, "the rest": 3}, "states_at_the_fermi_level_per_eV_per_atom_of_its_element": {"Ca 3d": 0.2, "La 5d": 0.17, "La 4f": 0.12, "As 4s": 0.002, "As 4p": 0.89}}, "ground_state": {"method": "r²SCAN+rVV10", "program": "our DFT code", "energy_above_hull_meV_per_atom": 66, "magnetic_order": "none"}, "notes_on_the_results": {"notes": ["Part of La 5d lies far down, among the s bands, which pull its lower mark down to −8.3 eV, and can pull its centre too, which comes out at −1.86 eV, so neither is given as a value.", "Within 1.5 eV of the Fermi level the density of states, per eV and atom and averaged over about 0.1 eV, is highest (2.10) at −1.15 eV. It stays above half of that from −1.43 to −0.23 eV. Unaveraged, it is under 0.002, as in a gap or a very light band, from about +0.49 to +0.74 eV."]}, "run_times": {"this_property": ["Our DFT code, r²SCAN+rVV10 single point with density of states, 2 runs (10 atoms, 8×8×8 k-mesh, 15×15×15 k-mesh for the density of states): 68 to 83 s each on 16 vCPUs (AMD EPYC).", "Of these, the runs added for the analysis of the shells (methods run: r²SCAN+rVV10) used 22 vCPU-minutes.", "Of these, the runs added for the analysis of the Fermi level (methods run: r²SCAN+rVV10) used 18 vCPU-minutes.", "A calculation may also rest on runs that weren't added for it."]}}